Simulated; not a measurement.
{"formula": "TaCoRuIr", "space_group": "Pmmm", "property": "Bader charges", "method": {"name": "r²SCAN, with Bader's analysis of the density", "program": "our DFT code", "known_error": "In our tests on over 100 crystals, our DFT code's and VASP's mean charges of an element differed by 0.01 e in the median, and by about 0.3 e at most, in perchlorates, where our DFT code's match a calculation with all the electrons."}, "notes": ["A Bader charge is not an oxidation state: in a salt it's usually smaller, and in an alloy it also counts how the atoms share the space.", "Our own script averages the atoms' charges, and gives any maximum of the density on a bond between two like atoms of a non-metal or metalloid to those atoms.", "Electrons between the atoms, as in an electride, count as an atom's unless the density has a maximum there.", "The values leave out spin–orbit coupling.", "The remaining notes are on the crystal's structure and ground state.", "r²SCAN puts the magnetic metals Cr, Fe and Co too low in energy beside many of their compounds, so one that has been made can seem unstable, most of all where that element is among its competing phases.", "r²SCAN can give a metal moments that are too large, or that the real one lacks, and can choose the wrong order."], "structure": {"cell": {"a": 3.727, "b": 3.863, "c": 3.869}, "sites": [["Ta", "1a", 0, 0, 0], ["Co", "1g", 0, 0.5, 0.5], ["Ru", "1f", 0.5, 0.5, 0], ["Ir", "1d", 0.5, 0, 0.5]], "relaxed_in": "r²SCAN", "starting_structure": "a calculated one from the Alexandria database"}, "values": {"mean_charges_e": {"Ta": 1.53, "Co": 0.01, "Ru": -0.44, "Ir": -1.1}, "mean_basin_volumes_Å3": {"Ta": 11.9, "Co": 11.1, "Ru": 15.1, "Ir": 17.7}}, "ground_state": {"method": "r²SCAN", "program": "our DFT code", "energy_above_hull_meV_per_atom": 58, "magnetic_order": "antiferromagnetic"}, "run_times": {"this_property": ["Our DFT code, r²SCAN single point with Bader charges (8 atoms, 800 k-points, spin-polarised): 27 s on 16 vCPUs (AMD EPYC)."]}}